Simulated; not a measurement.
{"formula": "C4H6CuN3", "space_group": "I-42d", "property": "spin–orbit splittings at the band edges", "method": {"name": "r²SCAN with spin–orbit coupling", "program": "dft", "known_error": "In our tests on 11 semiconductors with no atom heavier than tellurium, r²SCAN's split-off energies were typically 5% under the measured ones (in Carrier and Wei, arXiv:cond-mat/0403409), while its gaps are usually too narrow, and its spin splittings have had only one test against measurement (Sakano et al., arXiv:1205.3005)."}, "notes": ["The bands, and so the gap, were made self-consistent with spin–orbit coupling, with no atom moved.", "Coordinates of k are in the reciprocal axes of the conventional cell.", "The remaining notes are on the crystal's structure and ground state.", "The gap in r²SCAN+rVV10 is typically 20 to 30% too narrow, by our tests."], "caution": "The crystal's structure or ground state is in some doubt; see the notes after the results.", "structure": {"cell": {"a": 13.656, "c": 5.236}, "sites": [["Cu", "8d", 0.178, 0.25, 0.125], ["C", "16e", 0.0032, 0.6396, 0.5004], ["C", "16e", 0.0353, 0.7033, 0.2876], ["N", "8d", 0.0258, 0.25, 0.125], ["N", "16e", 0.1288, 0.7201, 0.231], ["H", "16e", 0.0249, 0.0699, 0.8209], ["H", "16e", 0.0566, 0.1733, 0.6428], ["H", "16e", 0.0642, 0.6253, 0.629]], "relaxed_in": "r²SCAN+rVV10", "starting_structure": "a measured one from the Crystallography Open Database"}, "values": {"r²SCAN_gap_without_the_coupling_eV": 2.39, "r²SCAN_gap_with_the_coupling_eV": 2.37, "valence_top_at": "Γ", "conduction_bottom_at": "near k = (0.92, 0, 0.42)", "valence_spin_splitting_meV": 0, "valence_spin_splitting_coefficient_α_eV_Å": "under 0.05", "conduction_spin_splitting_meV": 0}, "ground_state": {"method": "r²SCAN+rVV10", "program": "dft", "energy_above_hull_meV_per_atom": 149, "magnetic_order": "none"}, "notes_on_the_results": {"notes": ["Without the coupling, neither edge is a threefold level that lies clear of the other bands, so no split-off energy is given.", "Spins at the valence edge: the band's two branches lie within 1 meV of each other. Near Γ they have no splitting that is linear in k, or one with a coefficient under 0.05 eV Å. The fit gives about 0.015, which is too small to be resolved here.", "Spins at the conduction edge: the band's two branches lie within 1 meV of each other. The edge is a valley away from the k-points at which time reversal makes them meet, so it has no linear coefficient.", "The remaining notes are on the crystal's structure and ground state.", "Its volume ends 6% smaller than in the measured structure from which it began."]}, "run_times": {"this_property": ["r²SCAN single point (56 atoms, 24 k-points): 30 s on 4 vCPUs (AMD EPYC).", "r²SCAN single point (56 atoms, 81 k-points): 21 s on 16 vCPUs (AMD EPYC).", "r²SCAN single point with band energies, 3 runs (56 atoms, 24 k-points): from 18 s (bands at 15 k-points) to 26 s (bands at 44 k-points) on 16 vCPUs (AMD EPYC), summing to 66 s.", "r²SCAN+SOC single point with band energies (56 atoms, 24 k-points, with a search for the band edges over many further k-points): 1.9 min on 16 vCPUs (AMD EPYC).", "Together these used 56 vCPU-minutes."]}}